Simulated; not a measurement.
{"material": "amorphous Hf₀.₇Zr₀.₃O₁.₄₅N₀.₃₆ on GaN", "family": "amorphous insulators on GaN and silicon carbide", "design": {"channel": "GaN", "host": "Hf", "guest": "Zr", "share": 0.3, "nitrogen": 0.2}, "what": "one periodic stack of amorphous Hf₀.₇Zr₀.₃O₁.₄₅N₀.₃₆ and GaN(0001), with two interfaces", "formula": "Ga120Hf28Zr12H18N136O65", "method": "Quenched from the melt with the learned potential PET-MAD, and partly relaxed in r²SCAN with the channel's inner planes held. The barriers use this stack's line-up, HSE06 edges for the channel, and dielectric-dependent PBE0 edges for the vibrating glass. The channel is two mirrored halves, whose backs are capped with hydrogen and face each other across a gap.", "check_against_measurements": {"summary": "Barriers for holes were compared with 18 photoemission values from three groups, mostly of simple oxides on GaN. A change of insulator within one group's values was 0.63 eV off, against 1.03 eV for predicting no change, but among the metal oxides alone it was hardly better than predicting no change. Barriers for electrons failed the same check (1.6 eV off, no better than no change), and oxynitrides, the interface's own dipole and the other properties are unchecked.", "properties": {"barrier for holes": {"bar": "missed, with an error in a change of 0.63 eV, where 0.5 was allowed and predicting no change gives 1.03", "least_change_taken_as_resolved": "0.65 eV"}}, "failed": {"barrier for electrons": "an error in a change of 1.63 eV, against a bar of 0.50 and 1.60 for predicting no change"}}, "known_limit": "Against 12 measured cases on GaN and SiC, ten of this method's conduction edges were within about 0.8 eV, as often high as low. MgO's was about 3 eV too low, and that of an oxide of Al and Ti 1.5 eV too high. So a change in the barrier for electrons between insulators was no better than predicting none.", "caveats": ["By our own rule, a cell is partly crystallised if its cations' strongest Bragg peak is over half a perfect crystal's. Glassy ones have 0.15 to 0.4 of it, and some lie between.", "The hybrid's gaps of these glasses can miss those of real films by about 2 eV either way. Silica's is 9.9 eV against a measured 8.9 (Afanas'ev and Stesmans, 2000), and MgO's barriers on GaN are 2.3 eV for holes and 0.1 for electrons, against a measured 1.2 and 2.8 (Supardan and colleagues, 2019)."], "against_photoemission": "This very pair wasn't compared. In the check's HfO₂ on GaN, the barrier for holes is 0.31 eV above the median of 2 series of measurements (whose values span 1.3 eV). Nitrogen moves the valence edge, and this design may miss by another amount.", "quench_ps": 13.8, "partly_crystallised": false, "strongest_bragg_peak_of_the_cations": 0.269, "barriers_ev": {"electrons": 0.965, "holes": 0.345}, "r2scan_gap_at_one_k_point_ev": 2.311, "largest_force_left_ev_angstrom": 0.074, "structure_from_learned_potential": {"lattice_angstrom": [[9.567, 5.524, 0.0], [-9.567, 5.524, 0.0], [0.0, 0.0, 45.777]], "sites_fractional": [["Ga", 0.991, 0.5009, 0.612], ["Ga", 0.1551, 0.8309, 0.6135], ["Ga", 0.9976, 0.0024, 0.6111], ["Ga", 0.1647, 0.3367, 0.6135], ["Ga", 0.3252, 0.6624, 0.6132], ["Ga", 0.3293, 0.1656, 0.6126], ["Ga", 0.4961, 0.4943, 0.6101], ["Ga", 0.6593, 0.8307, 0.6124], ["Ga", 0.4924, 0.9969, 0.6115], ["Ga", 0.6653, 0.3311, 0.6129], ["Ga", 0.8302, 0.6701, 0.6133], ["Ga", 0.8302, 0.1654, 0.6134], ["N", 0.1614, 0.6674, 0.5995], ["N", 0.3249, 0.9952, 0.5988], ["N", 0.1645, 0.1706, 0.5988], ["N", 0.3304, 0.4994, 0.599], ["N", 0.4922, 0.8297, 0.5988], ["N", 0.4986, 0.3291, 0.598], ["N", 0.6616, 0.6654, 0.5986], ["N", 0.8274, 0.9971, 0.599], ["N", 0.6622, 0.1635, 0.599], ["N", 0.8234, 0.5011, 0.598], ["N", 0.9945, 0.8342, 0.5982], ["N", 0.9971, 0.3349, 0.5994], ["Ga", 0.1662, 0.6673, 0.5565], ["Ga", 0.332, 0.9991, 0.5562], ["Ga", 0.1669, 0.1677, 0.5561], ["Ga", 0.3326, 0.4998, 0.556], ["Ga", 0.499, 0.8326, 0.5561], ["Ga", 0.5005, 0.3324, 0.5557], ["Ga", 0.6668, 0.6669, 0.556], ["Ga", 0.8322, 0.9995, 0.5561], ["Ga", 0.6664, 0.1666, 0.5562], ["Ga", 0.8315, 0.5002, 0.5559], ["Ga", 0.9995, 0.8331, 0.5558], ["Ga", 0.9999, 0.3336, 0.5564], ["N", 0.0, 0.5, 0.5422], ["N", 0.1667, 0.8333, 0.5422], ["N", 0.0, 0.0, 0.5422], ["N", 0.1667, 0.3333, 0.5422], ["N", 0.3333, 0.6667, 0.5422], ["N", 0.3333, 0.1667, 0.5422], ["N", 0.5, 0.5, 0.5422], ["N", 0.6667, 0.8333, 0.5422], ["N", 0.5, 0.0, 0.5422], ["N", 0.6667, 0.3333, 0.5422], ["N", 0.8333, 0.6667, 0.5422], ["N", 0.8333, 0.1667, 0.5422], ["Ga", 0.0, 0.5, 0.4994], ["Ga", 0.1667, 0.8333, 0.4994], ["Ga", 0.0, 0.0, 0.4994], ["Ga", 0.1667, 0.3333, 0.4994], ["Ga", 0.3333, 0.6667, 0.4994], ["Ga", 0.3333, 0.1667, 0.4994], ["Ga", 0.5, 0.5, 0.4994], ["Ga", 0.6667, 0.8333, 0.4994], ["Ga", 0.5, 0.0, 0.4994], ["Ga", 0.6667, 0.3333, 0.4994], ["Ga", 0.8333, 0.6667, 0.4994], ["Ga", 0.8333, 0.1667, 0.4994], ["N", 0.1667, 0.6667, 0.4855], ["N", 0.3333, 1.0, 0.4855], ["N", 0.1667, 0.1667, 0.4855], ["N", 0.3333, 0.5, 0.4855], ["N", 0.5, 0.8333, 0.4855], ["N", 0.5, 0.3333, 0.4855], ["N", 0.6667, 0.6667, 0.4855], ["N", 0.8333, 1.0, 0.4855], ["N", 0.6667, 0.1667, 0.4855], ["N", 0.8333, 0.5, 0.4855], ["N", 0.0, 0.8333, 0.4855], ["N", 1.0, 0.3333, 0.4855], ["Ga", 0.1667, 0.6667, 0.4427], ["Ga", 0.3333, 1.0, 0.4427], ["Ga", 0.1667, 0.1667, 0.4427], ["Ga", 0.3333, 0.5, 0.4427], ["Ga", 0.5, 0.8333, 0.4427], ["Ga", 0.5, 0.3333, 0.4427], ["Ga", 0.6667, 0.6667, 0.4427], ["Ga", 0.8333, 1.0, 0.4427], ["Ga", 0.6667, 0.1667, 0.4427], ["Ga", 0.8333, 0.5, 0.4427], ["Ga", 0.0, 0.8333, 0.4427], ["Ga", 1.0, 0.3333, 0.4427], ["N", 0.0, 0.5, 0.4287], ["N", 0.1667, 0.8333, 0.4287], ["N", 0.0, 0.0, 0.4287], ["N", 0.1667, 0.3333, 0.4287], ["N", 0.3333, 0.6667, 0.4287], ["N", 0.3333, 0.1667, 0.4287], ["N", 0.5, 0.5, 0.4287], ["N", 0.6667, 0.8333, 0.4287], ["N", 0.5, 0.0, 0.4287], ["N", 0.6667, 0.3333, 0.4287], ["N", 0.8333, 0.6667, 0.4287], ["N", 0.8333, 0.1667, 0.4287], ["Ga", 0.0, 0.5, 0.386], ["Ga", 0.1667, 0.8333, 0.386], ["Ga", 0.0, 0.0, 0.386], ["Ga", 0.1667, 0.3333, 0.386], ["Ga", 0.3333, 0.6667, 0.386], ["Ga", 0.3333, 0.1667, 0.386], ["Ga", 0.5, 0.5, 0.386], ["Ga", 0.6667, 0.8333, 0.386], ["Ga", 0.5, 0.0, 0.386], ["Ga", 0.6667, 0.3333, 0.386], ["Ga", 0.8333, 0.6667, 0.386], ["Ga", 0.8333, 0.1667, 0.386], ["N", 0.1667, 0.6667, 0.372], ["N", 0.3333, 1.0, 0.372], ["N", 0.1667, 0.1667, 0.372], ["N", 0.3333, 0.5, 0.372], ["N", 0.5, 0.8333, 0.372], ["N", 0.5, 0.3333, 0.372], ["N", 0.6667, 0.6667, 0.372], ["N", 0.8333, 1.0, 0.372], ["N", 0.6667, 0.1667, 0.372], ["N", 0.8333, 0.5, 0.372], ["N", 0.0, 0.8333, 0.372], ["N", 1.0, 0.3333, 0.372], ["H", 0.3333, 1.0, 0.3497], ["H", 0.1667, 0.1667, 0.3497], ["H", 0.3333, 0.5, 0.3497], ["H", 0.5, 0.8333, 0.3497], ["H", 0.6667, 0.6667, 0.3497], ["H", 0.6667, 0.1667, 0.3497], ["H", 0.8333, 0.5, 0.3497], ["H", 0.0, 0.8333, 0.3497], ["H", 1.0, 0.3333, 0.3497], ["Ga", 0.0059, 0.5007, 0.0004], ["Ga", 0.1726, 0.8328, 0.0004], ["Ga", 0.0056, 0.9997, 0.0006], ["Ga", 0.1699, 0.3296, 0.9969], ["Ga", 0.336, 0.6622, 0.0001], ["Ga", 0.3398, 0.1668, 0.0021], ["Ga", 0.5022, 0.4995, 0.0018], ["Ga", 0.6715, 0.8339, 0.9989], ["Ga", 0.5065, 0.0009, 0.9997], ["Ga", 0.6738, 0.3333, 0.0023], ["Ga", 0.8386, 0.6636, 0.9995], ["Ga", 0.8413, 0.1695, 0.0011], ["N", 0.172, 0.6668, 0.0142], ["N", 0.339, 0.999, 0.0144], ["N", 0.1713, 0.1673, 0.0134], ["N", 0.3326, 0.4947, 0.014], ["N", 0.5026, 0.831, 0.0131], ["N", 0.5059, 0.3342, 0.0152], ["N", 0.6715, 0.6667, 0.0134], ["N", 0.8391, 0.0001, 0.0145], ["N", 0.6711, 0.1658, 0.0148], ["N", 0.8401, 0.5009, 0.0148], ["N", 0.0048, 0.832, 0.0137], ["N", 0.0094, 0.336, 0.0135], ["Ga", 0.1675, 0.6668, 0.0567], ["Ga", 0.3342, 0.9994, 0.0569], ["Ga", 0.1669, 0.1674, 0.0565], ["Ga", 0.3323, 0.4987, 0.0566], ["Ga", 0.5004, 0.833, 0.0562], ["Ga", 0.5008, 0.3336, 0.0574], ["Ga", 0.6678, 0.6673, 0.0564], ["Ga", 0.8339, 0.9997, 0.0567], ["Ga", 0.667, 0.1661, 0.0571], ["Ga", 0.8347, 0.5008, 0.0571], ["Ga", 0.0007, 0.8331, 0.0565], ["Ga", 0.0019, 0.334, 0.0564], ["N", 0.0, 0.5, 0.0707], ["N", 0.1667, 0.8333, 0.0707], ["N", 0.0, 0.0, 0.0707], ["N", 0.1667, 0.3333, 0.0707], ["N", 0.3333, 0.6667, 0.0707], ["N", 0.3333, 0.1667, 0.0707], ["N", 0.5, 0.5, 0.0707], ["N", 0.6667, 0.8333, 0.0707], ["N", 0.5, 0.0, 0.0707], ["N", 0.6667, 0.3333, 0.0707], ["N", 0.8333, 0.6667, 0.0707], ["N", 0.8333, 0.1667, 0.0707], ["Ga", 0.0, 0.5, 0.1135], ["Ga", 0.1667, 0.8333, 0.1135], ["Ga", 0.0, 0.0, 0.1135], ["Ga", 0.1667, 0.3333, 0.1135], ["Ga", 0.3333, 0.6667, 0.1135], ["Ga", 0.3333, 0.1667, 0.1135], ["Ga", 0.5, 0.5, 0.1135], ["Ga", 0.6667, 0.8333, 0.1135], ["Ga", 0.5, 0.0, 0.1135], ["Ga", 0.6667, 0.3333, 0.1135], ["Ga", 0.8333, 0.6667, 0.1135], ["Ga", 0.8333, 0.1667, 0.1135], ["N", 0.1667, 0.6667, 0.1275], ["N", 0.3333, 1.0, 0.1275], ["N", 0.1667, 0.1667, 0.1275], ["N", 0.3333, 0.5, 0.1275], ["N", 0.5, 0.8333, 0.1275], ["N", 0.5, 0.3333, 0.1275], ["N", 0.6667, 0.6667, 0.1275], ["N", 0.8333, 1.0, 0.1275], ["N", 0.6667, 0.1667, 0.1275], ["N", 0.8333, 0.5, 0.1275], ["N", 0.0, 0.8333, 0.1275], ["N", 1.0, 0.3333, 0.1275], ["Ga", 0.1667, 0.6667, 0.1702], ["Ga", 0.3333, 1.0, 0.1702], ["Ga", 0.1667, 0.1667, 0.1702], ["Ga", 0.3333, 0.5, 0.1702], ["Ga", 0.5, 0.8333, 0.1702], ["Ga", 0.5, 0.3333, 0.1702], ["Ga", 0.6667, 0.6667, 0.1702], ["Ga", 0.8333, 1.0, 0.1702], ["Ga", 0.6667, 0.1667, 0.1702], ["Ga", 0.8333, 0.5, 0.1702], ["Ga", 0.0, 0.8333, 0.1702], ["Ga", 1.0, 0.3333, 0.1702], ["N", 0.0, 0.5, 0.1842], ["N", 0.1667, 0.8333, 0.1842], ["N", 0.0, 0.0, 0.1842], ["N", 0.1667, 0.3333, 0.1842], ["N", 0.3333, 0.6667, 0.1842], ["N", 0.3333, 0.1667, 0.1842], ["N", 0.5, 0.5, 0.1842], ["N", 0.6667, 0.8333, 0.1842], ["N", 0.5, 0.0, 0.1842], ["N", 0.6667, 0.3333, 0.1842], ["N", 0.8333, 0.6667, 0.1842], ["N", 0.8333, 0.1667, 0.1842], ["Ga", 0.0, 0.5, 0.2269], ["Ga", 0.1667, 0.8333, 0.2269], ["Ga", 0.0, 0.0, 0.2269], ["Ga", 0.1667, 0.3333, 0.2269], ["Ga", 0.3333, 0.6667, 0.2269], ["Ga", 0.3333, 0.1667, 0.2269], ["Ga", 0.5, 0.5, 0.2269], ["Ga", 0.6667, 0.8333, 0.2269], ["Ga", 0.5, 0.0, 0.2269], ["Ga", 0.6667, 0.3333, 0.2269], ["Ga", 0.8333, 0.6667, 0.2269], ["Ga", 0.8333, 0.1667, 0.2269], ["N", 0.1667, 0.6667, 0.2409], ["N", 0.3333, 1.0, 0.2409], ["N", 0.1667, 0.1667, 0.2409], ["N", 0.3333, 0.5, 0.2409], ["N", 0.5, 0.8333, 0.2409], ["N", 0.5, 0.3333, 0.2409], ["N", 0.6667, 0.6667, 0.2409], ["N", 0.8333, 1.0, 0.2409], ["N", 0.6667, 0.1667, 0.2409], ["N", 0.8333, 0.5, 0.2409], ["N", 0.0, 0.8333, 0.2409], ["N", 1.0, 0.3333, 0.2409], ["H", 0.3333, 1.0, 0.2632], ["H", 0.1667, 0.1667, 0.2632], ["H", 0.3333, 0.5, 0.2632], ["H", 0.5, 0.8333, 0.2632], ["H", 0.6667, 0.6667, 0.2632], ["H", 0.6667, 0.1667, 0.2632], ["H", 0.8333, 0.5, 0.2632], ["H", 0.0, 0.8333, 0.2632], ["H", 1.0, 0.3333, 0.2632], ["Hf", 0.3361, 0.4868, 0.9309], ["Zr", 0.8014, 0.3682, 0.7662], ["N", 0.9471, 0.948, 0.8402], ["N", 0.6161, 0.968, 0.7052], ["Hf", 0.8463, 0.8344, 0.9397], ["Zr", 0.4353, 0.2994, 0.749], ["O", 0.7917, 0.6361, 0.8441], ["N", 0.3106, 0.3732, 0.7678], ["O", 0.5182, 0.6201, 0.9095], ["Hf", 0.2426, 0.4957, 0.6886], ["N", 0.437, 0.6125, 0.7998], ["Hf", 0.5245, 0.346, 0.94], ["O", 0.0927, 0.1876, 0.8839], ["N", 0.0231, 0.6119, 0.9036], ["N", 0.8313, 0.1613, 0.6543], ["O", 0.5115, 0.0977, 0.8613], ["O", 0.9638, 0.8301, 0.7842], ["O", 0.1771, 0.3112, 0.9546], ["Zr", 0.8094, 0.9559, 0.8725], ["O", 0.6828, 0.4981, 0.9141], ["Hf", 0.2923, 0.4179, 0.8127], ["O", 0.8893, 0.5288, 0.7955], ["O", 0.2055, 0.0326, 0.9123], ["O", 0.5268, 0.0157, 0.9585], ["O", 0.6315, 0.1551, 0.7563], ["N", 0.3443, 0.0918, 0.7538], ["O", 0.83, 0.1466, 0.8532], ["O", 0.3111, 0.6443, 0.654], ["O", 0.9255, 0.4218, 0.8541], ["Hf", 0.3496, 0.0065, 0.9347], ["O", 0.6165, 0.7972, 0.6525], ["O", 0.6376, 0.9601, 0.898], ["O", 0.8273, 0.7212, 0.6527], ["N", 0.6164, 0.7616, 0.8613], ["Hf", 0.6687, 0.1381, 0.6792], ["O", 0.8026, 0.283, 0.7066], ["N", 0.2512, 0.5703, 0.9015], ["O", 0.3665, 0.1684, 0.9622], ["O", 0.0148, 0.5256, 0.96], ["Zr", 0.9936, 0.1744, 0.6761], ["O", 0.5261, 0.8508, 0.7566], ["O", 0.0668, 0.0783, 0.7609], ["Hf", 0.1403, 0.67, 0.7292], ["O", 0.3404, 0.3264, 0.8439], ["O", 0.315, 0.624, 0.9597], ["Hf", 0.1189, 0.1431, 0.9253], ["O", 0.7879, 0.3004, 0.9081], ["O", 0.821, 0.7834, 0.8968], ["O", 0.3971, 0.3401, 0.7101], ["O", 0.2688, 0.0618, 0.8471], ["Zr", 0.8643, 0.4639, 0.6861], ["Hf", 0.522, 0.78, 0.8244], ["Hf", 0.9617, 0.3104, 0.8216], ["O", 0.2447, 0.5715, 0.7408], ["O", 0.8538, 0.672, 0.9586], ["Hf", 0.7786, 0.6191, 0.7338], ["O", 0.6138, 0.3719, 0.8636], ["O", 0.164, 0.0065, 0.7029], ["O", 0.3626, 0.7556, 0.8555], ["O", 0.9484, 0.5247, 0.6487], ["Zr", 0.4235, 0.228, 0.8738], ["N", 0.4624, 0.6399, 0.7024], ["O", 0.8501, 0.1857, 0.9617], ["Hf", 0.1833, 0.6689, 0.9337], ["O", 0.1255, 0.7427, 0.8403], ["N", 0.0716, 0.2065, 0.8107], ["Zr", 0.102, 0.2749, 0.7551], ["O", 0.3491, 0.847, 0.9118], ["O", 0.658, 0.7012, 0.7519], ["O", 0.7172, 0.9177, 0.8093], ["O", 0.777, 0.774, 0.7052], ["O", 0.6688, 0.311, 0.6555], ["N", 0.4706, 0.9348, 0.8094], ["Hf", 0.6572, 0.0487, 0.7887], ["Hf", 0.4679, 0.7595, 0.893], ["O", 0.0199, 0.9935, 0.9595], ["Zr", 0.3489, 0.9289, 0.8412], ["Hf", 0.9471, 0.6983, 0.8182], ["Hf", 0.7073, 0.0322, 0.9396], ["O", 0.7584, 0.241, 0.8069], ["O", 0.2114, 0.8175, 0.7601], ["Hf", 0.4445, 0.6344, 0.7546], ["O", 0.9834, 0.3476, 0.7748], ["N", 0.313, 0.8337, 0.7048], ["Hf", 0.1284, 0.1288, 0.847], ["O", 0.1276, 0.8502, 0.6542], ["O", 0.6497, 0.4275, 0.758], ["Zr", 0.4416, 0.9802, 0.7375], ["O", 0.506, 0.4752, 0.651], ["O", 0.8921, 0.0266, 0.916], ["N", 0.3487, 0.1658, 0.6527], ["O", 0.1597, 0.4719, 0.832], ["Hf", 0.3014, 0.991, 0.6755], ["O", 0.2087, 0.8382, 0.9602], ["O", 0.4771, 0.4772, 0.9616], ["Hf", 0.7268, 0.9052, 0.7295], ["Hf", 0.12, 0.5833, 0.8678], ["Zr", 0.7274, 0.2575, 0.8684], ["Hf", 0.4985, 0.3148, 0.6767], ["Hf", 0.4632, 0.8067, 0.6795], ["O", 0.3561, 0.3249, 0.9106], ["Hf", 0.9704, 0.8733, 0.6818], ["O", 0.4934, 0.1851, 0.9125], ["O", 0.9927, 0.7638, 0.7197], ["O", 0.9166, 0.0185, 0.7059], ["Zr", 0.8564, 0.4883, 0.9303], ["O", 0.4786, 0.9786, 0.6532], ["O", 0.0876, 0.5357, 0.6943], ["Hf", 0.9214, 0.985, 0.7968], ["O", 0.4876, 0.1385, 0.701], ["O", 0.8177, 0.0413, 0.7628], ["N", 0.6989, 0.5092, 0.6971], ["O", 0.0088, 0.0267, 0.652], ["Hf", 0.6724, 0.6101, 0.8783], ["O", 0.9131, 0.5263, 0.7359], ["O", 0.111, 0.3092, 0.7118], ["N", 0.6952, 0.8588, 0.9582], ["Hf", 0.63, 0.6433, 0.6755], ["O", 0.6875, 0.3607, 0.9622], ["O", 0.1651, 0.3481, 0.6553], ["Zr", 0.1389, 0.9509, 0.7474]]}, "structure_after_r2scan": {"lattice_angstrom": [[9.567, 5.524, 0.0], [-9.567, 5.524, 0.0], [0.0, 0.0, 45.777]], "sites_fractional": [["Ga", 0.9912, 0.4994, 0.6119], ["Ga", 0.1549, 0.831, 0.6136], ["Ga", 0.9968, 0.0026, 0.6123], ["Ga", 0.162, 0.3341, 0.6137], ["Ga", 0.3253, 0.6622, 0.6131], ["Ga", 0.3298, 0.1655, 0.6133], ["Ga", 0.4958, 0.4938, 0.6109], ["Ga", 0.6591, 0.8303, 0.613], ["Ga", 0.4917, 0.9957, 0.6115], ["Ga", 0.6653, 0.3309, 0.6134], ["Ga", 0.8297, 0.6712, 0.6137], ["Ga", 0.8271, 0.1604, 0.6118], ["N", 0.1609, 0.6669, 0.5995], ["N", 0.3247, 0.9948, 0.5988], ["N", 0.1641, 0.1695, 0.5991], ["N", 0.3292, 0.4976, 0.5993], ["N", 0.4924, 0.8292, 0.5988], ["N", 0.499, 0.3297, 0.5983], ["N", 0.6607, 0.6645, 0.5988], ["N", 0.827, 0.9931, 0.5981], ["N", 0.6602, 0.1634, 0.5986], ["N", 0.8242, 0.5017, 0.5986], ["N", 0.9943, 0.8347, 0.5985], ["N", 0.9951, 0.3327, 0.599], ["Ga", 0.1662, 0.6674, 0.5566], ["Ga", 0.3319, 0.9992, 0.5564], ["Ga", 0.1667, 0.1674, 0.5565], ["Ga", 0.3326, 0.4995, 0.5563], ["Ga", 0.4993, 0.8327, 0.5562], ["Ga", 0.5004, 0.3325, 0.5561], ["Ga", 0.6667, 0.6668, 0.5564], ["Ga", 0.8325, 0.9986, 0.556], ["Ga", 0.6658, 0.1666, 0.5561], ["Ga", 0.8313, 0.5004, 0.5563], ["Ga", 0.9993, 0.8334, 0.5562], ["Ga", 0.9998, 0.3334, 0.5564], ["N", 0.0, 0.5, 0.5422], ["N", 0.1667, 0.8333, 0.5422], ["N", 0.0, 0.0, 0.5422], ["N", 0.1667, 0.3333, 0.5422], ["N", 0.3333, 0.6667, 0.5422], ["N", 0.3333, 0.1667, 0.5422], ["N", 0.5, 0.5, 0.5422], ["N", 0.6667, 0.8333, 0.5422], ["N", 0.5, 0.0, 0.5422], ["N", 0.6667, 0.3333, 0.5422], ["N", 0.8333, 0.6667, 0.5422], ["N", 0.8333, 0.1667, 0.5422], ["Ga", 0.0, 0.5, 0.4994], ["Ga", 0.1667, 0.8333, 0.4994], ["Ga", 0.0, 0.0, 0.4994], ["Ga", 0.1667, 0.3333, 0.4994], ["Ga", 0.3333, 0.6667, 0.4994], ["Ga", 0.3333, 0.1667, 0.4994], ["Ga", 0.5, 0.5, 0.4994], ["Ga", 0.6667, 0.8333, 0.4994], ["Ga", 0.5, 0.0, 0.4994], ["Ga", 0.6667, 0.3333, 0.4994], ["Ga", 0.8333, 0.6667, 0.4994], ["Ga", 0.8333, 0.1667, 0.4994], ["N", 0.1667, 0.6667, 0.4855], ["N", 0.3333, 1.0, 0.4855], ["N", 0.1667, 0.1667, 0.4855], ["N", 0.3333, 0.5, 0.4855], ["N", 0.5, 0.8333, 0.4855], ["N", 0.5, 0.3333, 0.4855], ["N", 0.6667, 0.6667, 0.4855], ["N", 0.8333, 1.0, 0.4855], ["N", 0.6667, 0.1667, 0.4855], ["N", 0.8333, 0.5, 0.4855], ["N", 0.0, 0.8333, 0.4855], ["N", 1.0, 0.3333, 0.4855], ["Ga", 0.1667, 0.6667, 0.4427], ["Ga", 0.3333, 1.0, 0.4427], ["Ga", 0.1667, 0.1667, 0.4427], ["Ga", 0.3333, 0.5, 0.4427], ["Ga", 0.5, 0.8333, 0.4427], ["Ga", 0.5, 0.3333, 0.4427], ["Ga", 0.6667, 0.6667, 0.4427], ["Ga", 0.8333, 1.0, 0.4427], ["Ga", 0.6667, 0.1667, 0.4427], ["Ga", 0.8333, 0.5, 0.4427], ["Ga", 0.0, 0.8333, 0.4427], ["Ga", 1.0, 0.3333, 0.4427], ["N", 0.0, 0.5, 0.4287], ["N", 0.1667, 0.8333, 0.4287], ["N", 0.0, 0.0, 0.4287], ["N", 0.1667, 0.3333, 0.4287], ["N", 0.3333, 0.6667, 0.4287], ["N", 0.3333, 0.1667, 0.4287], ["N", 0.5, 0.5, 0.4287], ["N", 0.6667, 0.8333, 0.4287], ["N", 0.5, 0.0, 0.4287], ["N", 0.6667, 0.3333, 0.4287], ["N", 0.8333, 0.6667, 0.4287], ["N", 0.8333, 0.1667, 0.4287], ["Ga", 0.0, 0.5, 0.386], ["Ga", 0.1667, 0.8333, 0.386], ["Ga", 0.0, 0.0, 0.386], ["Ga", 0.1667, 0.3333, 0.386], ["Ga", 0.3333, 0.6667, 0.386], ["Ga", 0.3333, 0.1667, 0.386], ["Ga", 0.5, 0.5, 0.386], ["Ga", 0.6667, 0.8333, 0.386], ["Ga", 0.5, 0.0, 0.386], ["Ga", 0.6667, 0.3333, 0.386], ["Ga", 0.8333, 0.6667, 0.386], ["Ga", 0.8333, 0.1667, 0.386], ["N", 0.1667, 0.6667, 0.372], ["N", 0.3333, 1.0, 0.372], ["N", 0.1667, 0.1667, 0.372], ["N", 0.3333, 0.5, 0.372], ["N", 0.5, 0.8333, 0.372], ["N", 0.5, 0.3333, 0.372], ["N", 0.6667, 0.6667, 0.372], ["N", 0.8333, 1.0, 0.372], ["N", 0.6667, 0.1667, 0.372], ["N", 0.8333, 0.5, 0.372], ["N", 0.0, 0.8333, 0.372], ["N", 1.0, 0.3333, 0.372], ["H", 0.3333, 1.0, 0.3497], ["H", 0.1667, 0.1667, 0.3497], ["H", 0.3333, 0.5, 0.3497], ["H", 0.5, 0.8333, 0.3497], ["H", 0.6667, 0.6667, 0.3497], ["H", 0.6667, 0.1667, 0.3497], ["H", 0.8333, 0.5, 0.3497], ["H", 0.0, 0.8333, 0.3497], ["H", 1.0, 0.3333, 0.3497], ["Ga", 0.0066, 0.5034, 0.0004], ["Ga", 0.1736, 0.8358, 0.0004], ["Ga", 0.0066, 0.0024, 0.0007], ["Ga", 0.1709, 0.3323, 0.9968], ["Ga", 0.3366, 0.6645, 1.0], ["Ga", 0.3409, 0.1692, 0.0023], ["Ga", 0.5028, 0.5024, 0.0016], ["Ga", 0.672, 0.8367, 0.9988], ["Ga", 0.5073, 0.0033, 0.9996], ["Ga", 0.6747, 0.3362, 0.0023], ["Ga", 0.8391, 0.6662, 0.9998], ["Ga", 0.8418, 0.1719, 0.0012], ["N", 0.173, 0.6694, 0.0142], ["N", 0.3402, 0.0015, 0.0145], ["N", 0.1723, 0.1697, 0.0135], ["N", 0.3333, 0.4972, 0.014], ["N", 0.5031, 0.8334, 0.0131], ["N", 0.5068, 0.3373, 0.0151], ["N", 0.6721, 0.6692, 0.0135], ["N", 0.8402, 0.0028, 0.0145], ["N", 0.6718, 0.1682, 0.0148], ["N", 0.8412, 0.5035, 0.0149], ["N", 0.006, 0.8347, 0.0138], ["N", 0.0105, 0.3387, 0.0135], ["Ga", 0.1676, 0.6671, 0.0566], ["Ga", 0.3344, 0.9998, 0.0569], ["Ga", 0.167, 0.1678, 0.0565], ["Ga", 0.3322, 0.499, 0.0565], ["Ga", 0.5004, 0.8333, 0.0561], ["Ga", 0.501, 0.3342, 0.0573], ["Ga", 0.6677, 0.6676, 0.0563], ["Ga", 0.834, 0.0001, 0.0567], ["Ga", 0.6669, 0.1664, 0.057], ["Ga", 0.8347, 0.501, 0.0571], ["Ga", 0.0007, 0.8334, 0.0565], ["Ga", 0.0022, 0.3344, 0.0563], ["N", 0.0, 0.5, 0.0707], ["N", 0.1667, 0.8333, 0.0707], ["N", 0.0, 0.0, 0.0707], ["N", 0.1667, 0.3333, 0.0707], ["N", 0.3333, 0.6667, 0.0707], ["N", 0.3333, 0.1667, 0.0707], ["N", 0.5, 0.5, 0.0707], ["N", 0.6667, 0.8333, 0.0707], ["N", 0.5, 0.0, 0.0707], ["N", 0.6667, 0.3333, 0.0707], ["N", 0.8333, 0.6667, 0.0707], ["N", 0.8333, 0.1667, 0.0707], ["Ga", 0.0, 0.5, 0.1135], ["Ga", 0.1667, 0.8333, 0.1135], ["Ga", 0.0, 0.0, 0.1135], ["Ga", 0.1667, 0.3333, 0.1135], ["Ga", 0.3333, 0.6667, 0.1135], ["Ga", 0.3333, 0.1667, 0.1135], ["Ga", 0.5, 0.5, 0.1135], ["Ga", 0.6667, 0.8333, 0.1135], ["Ga", 0.5, 0.0, 0.1135], ["Ga", 0.6667, 0.3333, 0.1135], ["Ga", 0.8333, 0.6667, 0.1135], ["Ga", 0.8333, 0.1667, 0.1135], ["N", 0.1667, 0.6667, 0.1275], ["N", 0.3333, 1.0, 0.1275], ["N", 0.1667, 0.1667, 0.1275], ["N", 0.3333, 0.5, 0.1275], ["N", 0.5, 0.8333, 0.1275], ["N", 0.5, 0.3333, 0.1275], ["N", 0.6667, 0.6667, 0.1275], ["N", 0.8333, 1.0, 0.1275], ["N", 0.6667, 0.1667, 0.1275], ["N", 0.8333, 0.5, 0.1275], ["N", 0.0, 0.8333, 0.1275], ["N", 1.0, 0.3333, 0.1275], ["Ga", 0.1667, 0.6667, 0.1702], ["Ga", 0.3333, 1.0, 0.1702], ["Ga", 0.1667, 0.1667, 0.1702], ["Ga", 0.3333, 0.5, 0.1702], ["Ga", 0.5, 0.8333, 0.1702], ["Ga", 0.5, 0.3333, 0.1702], ["Ga", 0.6667, 0.6667, 0.1702], ["Ga", 0.8333, 1.0, 0.1702], ["Ga", 0.6667, 0.1667, 0.1702], ["Ga", 0.8333, 0.5, 0.1702], ["Ga", 0.0, 0.8333, 0.1702], ["Ga", 1.0, 0.3333, 0.1702], ["N", 0.0, 0.5, 0.1842], ["N", 0.1667, 0.8333, 0.1842], ["N", 0.0, 0.0, 0.1842], ["N", 0.1667, 0.3333, 0.1842], ["N", 0.3333, 0.6667, 0.1842], ["N", 0.3333, 0.1667, 0.1842], ["N", 0.5, 0.5, 0.1842], ["N", 0.6667, 0.8333, 0.1842], ["N", 0.5, 0.0, 0.1842], ["N", 0.6667, 0.3333, 0.1842], ["N", 0.8333, 0.6667, 0.1842], ["N", 0.8333, 0.1667, 0.1842], ["Ga", 0.0, 0.5, 0.2269], ["Ga", 0.1667, 0.8333, 0.2269], ["Ga", 0.0, 0.0, 0.2269], ["Ga", 0.1667, 0.3333, 0.2269], ["Ga", 0.3333, 0.6667, 0.2269], ["Ga", 0.3333, 0.1667, 0.2269], ["Ga", 0.5, 0.5, 0.2269], ["Ga", 0.6667, 0.8333, 0.2269], ["Ga", 0.5, 0.0, 0.2269], ["Ga", 0.6667, 0.3333, 0.2269], ["Ga", 0.8333, 0.6667, 0.2269], ["Ga", 0.8333, 0.1667, 0.2269], ["N", 0.1667, 0.6667, 0.2409], ["N", 0.3333, 1.0, 0.2409], ["N", 0.1667, 0.1667, 0.2409], ["N", 0.3333, 0.5, 0.2409], ["N", 0.5, 0.8333, 0.2409], ["N", 0.5, 0.3333, 0.2409], ["N", 0.6667, 0.6667, 0.2409], ["N", 0.8333, 1.0, 0.2409], ["N", 0.6667, 0.1667, 0.2409], ["N", 0.8333, 0.5, 0.2409], ["N", 0.0, 0.8333, 0.2409], ["N", 1.0, 0.3333, 0.2409], ["H", 0.3333, 1.0, 0.2632], ["H", 0.1667, 0.1667, 0.2632], ["H", 0.3333, 0.5, 0.2632], ["H", 0.5, 0.8333, 0.2632], ["H", 0.6667, 0.6667, 0.2632], ["H", 0.6667, 0.1667, 0.2632], ["H", 0.8333, 0.5, 0.2632], ["H", 0.0, 0.8333, 0.2632], ["H", 1.0, 0.3333, 0.2632], ["Hf", 0.3356, 0.4922, 0.9307], ["Zr", 0.8074, 0.3976, 0.7732], ["N", 0.9551, 0.9462, 0.8386], ["N", 0.6148, 0.969, 0.7054], ["Hf", 0.8461, 0.8377, 0.9398], ["Zr", 0.4396, 0.313, 0.7509], ["O", 0.7922, 0.6444, 0.8454], ["N", 0.3181, 0.3928, 0.769], ["O", 0.5161, 0.6241, 0.9091], ["Hf", 0.2413, 0.4956, 0.6874], ["N", 0.4428, 0.6232, 0.8015], ["Hf", 0.5235, 0.3502, 0.9402], ["O", 0.0878, 0.1848, 0.8838], ["N", 0.023, 0.6207, 0.9044], ["N", 0.8097, 0.1294, 0.6515], ["O", 0.5159, 0.1074, 0.8616], ["O", 0.9761, 0.8552, 0.7831], ["O", 0.1771, 0.314, 0.9547], ["Zr", 0.8102, 0.9609, 0.8726], ["O", 0.6825, 0.5039, 0.9149], ["Hf", 0.2978, 0.4295, 0.8146], ["O", 0.8978, 0.5688, 0.7967], ["O", 0.2047, 0.0373, 0.9127], ["O", 0.5276, 0.0181, 0.9586], ["O", 0.6374, 0.1708, 0.7571], ["N", 0.3474, 0.1049, 0.754], ["O", 0.8362, 0.1541, 0.8548], ["O", 0.3098, 0.6442, 0.6536], ["O", 0.9286, 0.4307, 0.8553], ["Hf", 0.3502, 0.0114, 0.9346], ["O", 0.6124, 0.7911, 0.6527], ["O", 0.6395, 0.9657, 0.8978], ["O", 0.8272, 0.7226, 0.6531], ["N", 0.6195, 0.7695, 0.8615], ["Hf", 0.667, 0.1342, 0.6775], ["O", 0.8418, 0.2753, 0.6991], ["N", 0.2513, 0.5791, 0.9016], ["O", 0.3687, 0.1724, 0.9626], ["O", 0.0145, 0.5307, 0.9602], ["Zr", 0.975, 0.1779, 0.6775], ["O", 0.5293, 0.8589, 0.7574], ["O", 0.0757, 0.1041, 0.7598], ["Hf", 0.1418, 0.6795, 0.7308], ["O", 0.3433, 0.3336, 0.8452], ["O", 0.3143, 0.627, 0.9598], ["Hf", 0.1166, 0.146, 0.9256], ["O", 0.7884, 0.3067, 0.9084], ["O", 0.821, 0.7893, 0.8969], ["O", 0.4036, 0.3446, 0.7112], ["O", 0.2755, 0.0715, 0.8472], ["Zr", 0.8745, 0.4633, 0.6873], ["Hf", 0.5312, 0.7957, 0.8243], ["Hf", 0.968, 0.3179, 0.824], ["O", 0.2362, 0.5741, 0.7454], ["O", 0.8524, 0.6768, 0.9592], ["Hf", 0.7805, 0.6225, 0.7342], ["O", 0.6172, 0.38, 0.8642], ["O", 0.1634, 0.0073, 0.7028], ["O", 0.3707, 0.768, 0.8548], ["O", 0.9526, 0.5122, 0.6495], ["Zr", 0.4272, 0.2364, 0.874], ["N", 0.4551, 0.6371, 0.7026], ["O", 0.8485, 0.1891, 0.9619], ["Hf", 0.1825, 0.6744, 0.934], ["O", 0.1281, 0.7581, 0.8419], ["N", 0.0788, 0.2164, 0.8118], ["Zr", 0.1109, 0.3039, 0.7556], ["O", 0.3485, 0.8539, 0.9113], ["O", 0.6535, 0.7022, 0.7517], ["O", 0.7281, 0.9398, 0.8111], ["O", 0.7762, 0.7751, 0.7056], ["O", 0.6701, 0.3096, 0.6555], ["N", 0.4778, 0.9498, 0.8091], ["Hf", 0.6649, 0.0676, 0.7891], ["Hf", 0.468, 0.7655, 0.8926], ["O", 0.0193, 0.9967, 0.9597], ["Zr", 0.3545, 0.939, 0.8411], ["Hf", 0.9553, 0.7405, 0.8219], ["Hf", 0.708, 0.0363, 0.9395], ["O", 0.7598, 0.2561, 0.8106], ["O", 0.2255, 0.838, 0.7592], ["Hf", 0.4416, 0.6386, 0.7564], ["O", 0.9821, 0.3591, 0.7783], ["N", 0.315, 0.8381, 0.7054], ["Hf", 0.1312, 0.131, 0.8473], ["O", 0.1286, 0.8531, 0.6539], ["O", 0.6523, 0.4414, 0.7604], ["Zr", 0.4427, 0.9877, 0.7385], ["O", 0.5078, 0.475, 0.6516], ["O", 0.8905, 0.0301, 0.9166], ["N", 0.3531, 0.168, 0.6531], ["O", 0.1639, 0.481, 0.8338], ["Hf", 0.3001, 0.9909, 0.6759], ["O", 0.2104, 0.8445, 0.9604], ["O", 0.4765, 0.482, 0.9616], ["Hf", 0.7241, 0.9073, 0.7303], ["Hf", 0.1194, 0.5948, 0.8682], ["Zr", 0.7295, 0.264, 0.8684], ["Hf", 0.5026, 0.315, 0.6779], ["Hf", 0.4605, 0.8066, 0.6804], ["O", 0.356, 0.3297, 0.9108], ["Hf", 0.9693, 0.8786, 0.6822], ["O", 0.4937, 0.1901, 0.9128], ["O", 0.9941, 0.7656, 0.7212], ["O", 0.9151, 0.0198, 0.7061], ["Zr", 0.8555, 0.4925, 0.9306], ["O", 0.4759, 0.9756, 0.6529], ["O", 0.0965, 0.5482, 0.6956], ["Hf", 0.9304, 0.0052, 0.7954], ["O", 0.4909, 0.14, 0.7008], ["O", 0.8169, 0.0479, 0.7627], ["N", 0.7031, 0.5082, 0.6979], ["O", 0.0056, 0.0311, 0.6529], ["Hf", 0.6706, 0.6151, 0.879], ["O", 0.9099, 0.5196, 0.7367], ["O", 0.1157, 0.317, 0.7122], ["N", 0.6939, 0.8614, 0.958], ["Hf", 0.6291, 0.6434, 0.6764], ["O", 0.6863, 0.3653, 0.9625], ["O", 0.151, 0.3437, 0.6551], ["Zr", 0.1413, 0.967, 0.7477]]}, "definitions": "The barrier for holes is the channel's valence edge less the insulator's, and that for electrons is the insulator's conduction edge less the channel's. By our own rule, the glass's valence edge passes over one filled level for every 20 anions, which in oxides usually puts it 0.2 to 0.7 eV under the highest, and with nitrogen can put it further. Its conduction edge passes over up to as many empty levels that are spread over fewer than ten atoms.", "run_times": ["r²SCAN and HSE06 on the channel's crystal (4 atoms): 11 s on 16 vCPUs (Intel Xeon).", "melt, quench and vibrations of the glass with PET-MAD, 6 runs (104 atoms): 1,671 to 1,793 s each on 4 vCPUs (AMD EPYC).", "r²SCAN relaxation of the glass in the DFT code, 6 runs (104 atoms): 135 to 798 s each on 16 vCPUs (AMD EPYC, Intel Xeon).", "levels of the glass in the DFT code, once with HSE06 and twice with dielectric-dependent PBE0, 6 runs (104 atoms): 417 to 1,026 s each on 16 vCPUs (AMD EPYC, Intel Xeon).", "melt and quench of the insulator on the channel with PET-MAD, 10 runs (289 atoms): 794 to 3,330 s each on 16 vCPUs (AMD EPYC, Intel Xeon).", "r²SCAN relaxation of the stack in the DFT code, 10 runs (379 atoms): 607 to 1,836 s each on 16 vCPUs (AMD EPYC, Intel Xeon)."]}